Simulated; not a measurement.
{"formula": "C2H8AgN2O4Re", "space_group": "P-1", "property": "effective masses", "method": {"name": "r²SCAN+rVV10 without spin–orbit coupling or phonons, as the bare bands' conductivity masses, averaged over each edge's carriers at 300 K", "program": "The DFT code and BoltzTraP2 26.3.1"}, "notes": ["A carrier's mass is the harmonic mean over directions.", "The distance to the next band is the least at one k-point, among the states within 0.1 eV of the edge.", "A density-of-states mass gives the effective density of states at 300 K, and can lie under the conductivity mass where a band isn't parabolic.", "Spin–orbit coupling on its heavy atoms can change the masses markedly.", "The remaining notes are on the crystal's structure and ground state.", "r²SCAN+rVV10 puts Cu's and Ag's filled d levels too high, so such a compound's gap is typically 0.6 to 1.1 eV too narrow, and can close."], "caution": "Some of these results are doubtful; see the notes after them.", "structure": {"cell": {"a": 7.34, "b": 8.043, "c": 8.049, "alpha": 117.93, "beta": 115.11, "gamma": 92.67}, "sites": [["Ag", "2i", 0.1507, 0.1018, 0.246], ["Re", "2i", 0.2422, 0.6552, 0.9974], ["C", "2i", 0.0958, 0.9758, 0.5595], ["C", "2i", 0.4747, 0.5584, 0.5889], ["O", "2i", 0.0245, 0.3664, 0.1161], ["O", "2i", 0.2695, 0.4227, 0.8795], ["O", "2i", 0.3565, 0.7664, 0.2757], ["O", "2i", 0.3636, 0.8024, 0.9464], ["N", "2i", 0.1235, 0.0242, 0.7714], ["N", "2i", 0.4618, 0.2297, 0.3292], ["H", "2i", 0.0741, 0.818, 0.4612], ["H", "2i", 0.1711, 0.1744, 0.8718], ["H", "2i", 0.2372, 0.0592, 0.5838], ["H", "2i", 0.2412, 0.9756, 0.8411], ["H", "2i", 0.3045, 0.5038, 0.5236], ["H", "2i", 0.441, 0.4608, 0.2756], ["H", "2i", 0.4475, 0.7908, 0.5485], ["H", "2i", 0.4912, 0.1542, 0.2057]], "relaxed_in": "r²SCAN+rVV10", "starting_structure": "a measured one from the Crystallography Open Database"}, "values": {"electron_mass_mₑ": 9.3, "electron_masses_by_direction_mₑ": {"at 19° from b": 6.5, "at 13° from [111]": 9.8, "at 10° from [10−1]": 14}, "electron_mass_within_layers_mₑ": 10, "electron_density_of_states_mass_mₑ": 7.5, "effective_density_of_conduction_states_at_300_K_per_cm3": 5.1e+20, "conduction_bottom_at": "Γ", "distance_to_the_next_conduction_band_eV": 0.02, "hole_mass_mₑ": 1.9, "hole_masses_by_direction_mₑ": {"at 8° from c": 1.0, "along [111]": 1.8, "at 6° from [1−10]": 36}, "hole_mass_within_layers_mₑ": 1.3, "hole_density_of_states_mass_mₑ": 3.2, "effective_density_of_valence_states_at_300_K_per_cm3": 1.4e+20, "valence_top_at": "Γ", "distance_to_the_next_valence_band_eV": 0.65}, "ground_state": {"method": "r²SCAN+rVV10", "program": "dft", "energy_above_hull_meV_per_atom": 121, "magnetic_order": "none"}, "notes_on_the_results": {"on_the_method": {"known_error": "We have no test on bands as narrow as its electrons', whose masses depend strongly on the functional, and whose real carriers often hop as small polarons, while in our tests the holes' masses of nine semiconductors were 13% off HSE06's."}}, "run_times": {"this_property": ["r²SCAN+rVV10 single point with band energies, 5 runs (36 atoms, 3×3×3 k-mesh): from 12 s (bands at 76 k-points) to 27 s (bands at 320 k-points) on 16 vCPUs (AMD EPYC), summing to 1.7 min.", "BoltzTraP2, band interpolation and Boltzmann transport (36 atoms, 5 bands, 600 irreducible k-points): 8 s on 4 vCPUs (AMD EPYC).", "Together these used 28 vCPU-minutes."]}}